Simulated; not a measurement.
{"formula": "AgGaTeSe", "space_group": "I2_12_12_1", "property": "infrared spectrum", "method": {"name": "r²SCAN+rVV10, from the harmonic vibrations at Γ and the Born charges, with the response to a field in r²SCAN", "program": "dft", "known_error": "In our tests of r²SCAN on 200 measured infrared and Raman lines of 41 crystals, half of the frequencies were within 1.6% and nine in ten within 7%, soft ones worst, but no intensity was compared with a measurement."}, "notes": ["By symmetry, the optical modes are 4A, seen in Raman spectra alone; and 5B1 + 6B2 + 6B3, seen in both Raman and infrared spectra.", "Only a few kinds of bond are examined in naming a mode's motion, so it may also stretch others.", "The lines are at their harmonic, transverse frequencies. Stability away from Γ wasn't calculated. Intensities are areas, averaged over directions and for a mole of the formula as it's written. A relative one has the largest as 100, and is null where symmetry forbids the line. Brackets give the direction of the field that is absorbed. Only the main shares of the kinetic energy are given.", "The values leave out spin–orbit coupling.", "The remaining notes are on the crystal's structure and ground state.", "r²SCAN+rVV10 puts Cu's and Ag's filled d levels too high, so such a compound's gap is typically 0.6 to 1.1 eV too narrow, and can close.", "With spin–orbit coupling a gap in r²SCAN+rVV10 is usually too narrow, so it needn't be nearer the real one than the gap without."], "caution": "Some of these results are doubtful; see the notes after them.", "structure": {"cell": {"a": 6.056, "b": 6.284, "c": 11.436}, "sites": [["Ag", "4c", 0, 0.25, 0.1086], ["Ga", "4c", 0, 0.25, 0.6192], ["Te", "4a", 0.7381, 0, 0.25], ["Se", "4b", 0.25, 0.9623, 0]], "relaxed_in": "r²SCAN+rVV10", "starting_structure": "a calculated one from the Materials Project"}, "values": {"infrared_active_lines": 17, "strongest_line_cm-1": 224, "its_intensity_km_per_mol": 146, "total_intensity_km_per_mol": 600, "highest_polar_longitudinal_frequency_cm-1": 248, "lines": [{"frequency_cm-1": 16, "symmetry": "B2 (∥ b)", "relative_intensity": 0, "raman_active": true, "kinetic_energy": "Ag 61%, Te 23%"}, {"frequency_cm-1": 25, "symmetry": "B3 (∥ a)", "relative_intensity": 0, "raman_active": true, "kinetic_energy": "Ag 60%, Se 22%"}, {"frequency_cm-1": 53, "symmetry": "B1 (∥ c)", "relative_intensity": 0, "raman_active": true, "kinetic_energy": "Ag 44%, Ga 26%, Te 22%"}, {"frequency_cm-1": 55, "symmetry": "A", "relative_intensity": null, "raman_active": true, "kinetic_energy": "Ag 74%"}, {"frequency_cm-1": 70, "symmetry": "B2 (∥ b)", "relative_intensity": 0, "raman_active": true, "kinetic_energy": "Te 44%, Ga 27%, Ag 27%"}, {"frequency_cm-1": 74, "symmetry": "B3 (∥ a)", "relative_intensity": 1, "raman_active": true, "kinetic_energy": "Ga 41%, Se 31%, Ag 25%"}, {"frequency_cm-1": 115, "symmetry": "B3 (∥ a)", "relative_intensity": 8, "raman_active": true, "kinetic_energy": "Ag 53%, Te 25%, Ga 15%"}, {"frequency_cm-1": 126, "symmetry": "B2 (∥ b)", "relative_intensity": 8, "raman_active": true, "kinetic_energy": "Ag 43%, Se 30%, Ga 25%"}, {"frequency_cm-1": 133, "symmetry": "A", "relative_intensity": null, "raman_active": true, "kinetic_energy": "Te 66%, Ag 23%"}, {"frequency_cm-1": 135, "symmetry": "B1 (∥ c)", "relative_intensity": 10, "raman_active": true, "kinetic_energy": "Te 77%, Ag 18%"}, {"frequency_cm-1": 141, "symmetry": "B2 (∥ b)", "relative_intensity": 8, "raman_active": true, "kinetic_energy": "Te 59%, Ag 40%"}, {"frequency_cm-1": 144, "symmetry": "B1 (∥ c)", "relative_intensity": 21, "raman_active": true, "kinetic_energy": "Se 85%"}, {"frequency_cm-1": 151, "symmetry": "B3 (∥ a)", "relative_intensity": 14, "raman_active": true, "kinetic_energy": "Se 65%, Ag 33%"}, {"frequency_cm-1": 160, "symmetry": "A", "relative_intensity": null, "raman_active": true, "kinetic_energy": "Se 70%, Ga 17%"}, {"frequency_cm-1": 169, "symmetry": "B1 (∥ c)", "relative_intensity": 4, "raman_active": true, "kinetic_energy": "Te 59%, Se 32%", "motion": "stretches Ga–Te"}, {"frequency_cm-1": 211, "symmetry": "B2 (∥ b)", "relative_intensity": 61, "raman_active": true, "kinetic_energy": "Ga 62%, Te 38%", "motion": "stretches Ga–Te"}, {"frequency_cm-1": 217, "symmetry": "B3 (∥ a)", "relative_intensity": 22, "raman_active": true, "kinetic_energy": "Ga 75%, Te 24%", "motion": "stretches Ga–Te"}, {"frequency_cm-1": 220, "symmetry": "A", "relative_intensity": null, "raman_active": true, "kinetic_energy": "Ga 65%, Se 25%", "motion": "stretches Ga–Se and Ga–Te"}, {"frequency_cm-1": 224, "symmetry": "B1 (∥ c)", "relative_intensity": 100, "raman_active": true, "kinetic_energy": "Se 51%, Ga 41%", "motion": "stretches Ga–Se"}, {"frequency_cm-1": 229, "symmetry": "B3 (∥ a)", "relative_intensity": 99, "raman_active": true, "kinetic_energy": "Se 54%, Ga 46%", "motion": "stretches Ga–Se"}, {"frequency_cm-1": 230, "symmetry": "B2 (∥ b)", "relative_intensity": 53, "raman_active": true, "kinetic_energy": "Ga 62%, Se 37%", "motion": "stretches Ga–Se"}]}, "ground_state": {"method": "r²SCAN+rVV10", "program": "dft", "energy_above_hull_meV_per_atom": 15, "magnetic_order": "none"}, "notes_on_the_results": {"notes": ["The second strongest line, at 229 cm⁻¹, is 99% as strong as the strongest, so a small error could make them change places.", "The Born charges, as means over directions and each element's atoms, are 1.15 for Ag, 2.67 for Ga, −1.65 for Te and −2.17 for Se. A line's dipole needn't follow from the mean Born charges, since their principal values run from −2.40 to −1.20 for Te and from −3.05 to −1.44 for Se.", "The lowest vibration at Γ, at 16 cm⁻¹, is too near zero to tell whether the crystal would distort."]}, "run_times": {"this_property": ["r²SCAN+rVV10 finite-difference Γ-point phonons with their ground state (8 atoms, 5×5×5 k-mesh): 2.9 min on 4 vCPUs (AMD EPYC 9R45).", "r²SCAN DFPT permittivity and Born charges with their ground state (8 atoms, 5×5×5 k-mesh, 7×7×7 k-mesh for the density and further k-points of its own for the field's response): 1.9 min on 16 vCPUs (AMD EPYC).", "Together these used 42 vCPU-minutes."]}}